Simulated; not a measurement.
{"property": "migration barrier, by several methods", "host": "TiO2", "host_structure": "anatase", "defect": "interstitial H", "charge": 1, "unpaired_electrons": 0, "definition": "The highest point of the lowest path that was found on which the guest can travel without end in at least one direction, counted from the defect's lowest form (a form is a relaxed local minimum), at a fixed charge and spin. As for diffusion in equilibrium, the path needn't pass through that form, though a guest that starts there has to get out of it first. The guest may take a host atom's site while that atom stays beside it (within 3.3 Å for the lowest form, unless the path has a lower one, and about 4.7 Å on the way, or 0.3 Å more in the larger cell). It leaves out the energy to form the defect, and any trapping at others. That path is r²SCAN's, for travel within the (0 0 1) plane. A rough first look in r²SCAN tried the charges +1 and −1, and set aside −1, for which it had no lowest form that held its carriers. This one was taken as the only one left. It needn't be the stable one at a given Fermi level.", "in_every_method": "The structures are r²SCAN's, in fixed supercells on the host's r²SCAN lattice, and the other methods' values are at those. A method shares the doubts of those that it builds on. There is no zero-point, thermal or spin–orbit term, and the two functionals have no added dispersion term. The values are for supercells with no spin polarisation, and a state with opposite moments on two parts of the defect can be lower. A charged cell has a uniform background, and no correction, which would nearly cancel in a barrier.", "check_against_measurements": "The only measured barriers of interstitials in oxides were of H, Li and He in TiO₂, SnO₂ and In₂O₃. The methods agreed far better with each other than with those. The search can miss a lower form or path, which no later method would mend, and a measured barrier can include trapping or be along a harder direction.", "methods": [{"method": "r²SCAN", "program": "dft", "how": "Plane-wave PAW DFT, on the host's r²SCAN lattice, with the supercell fixed and all atoms free. Forms were relaxed from many starts and joined by climbing-image elastic bands, in r²SCAN at 420 eV, in 96 sites with one mean-value k-point. The search then went on from its low forms and hops in 216 sites with one mean-value k-point. In all it took 60 relaxations and 52 bands in r²SCAN. r²SCAN's barrier is from single points on the deciding structures, at 520 eV with 2×2×2 k-points. Those runs were made earlier, and aren't among the times below.", "known_error": "It missed 5 measured barriers in oxides by 0.42 eV on average (at worst 1.16 too low).", "barrier_eV": 0.5}, {"method": "HSE06", "program": "dft", "how": "r²SCAN's value, plus the change from r²SCAN to HSE06 in self-consistent single points, in 96 sites at 520 eV with one mean-value k-point.", "known_error": "It missed 5 measured barriers in oxides by 0.44 eV on average (at worst 1.17 too low).", "barrier_eV": 0.49}, {"method": "RPA+ on r²SCAN's orbitals", "program": "dft", "how": "r²SCAN's value, plus the change from r²SCAN to exact exchange with random-phase correlation and a local short-range correction, evaluated once on r²SCAN's orbitals. That is for the whole cell of 96 sites at 500 eV, without the cores' correlation, at the one k-point (½, ½, 0).", "known_error": "It missed 5 measured barriers in oxides by 0.47 eV on average (at worst 1.16 too low). Another k-point moved its change by up to 0.24 eV in a test with a small gap, and by 0.03 or less in four others.", "barrier_eV": 0.54, "each_run_with_its_scf": ["35.8 minutes on 32 vCPUs, with 24 GiB", "23.7 minutes on 32 vCPUs, with 24 GiB"]}, {"method": "RPA+ on HSE06's orbitals", "program": "dft", "how": "HSE06's value, plus the change from HSE06 to exact exchange with random-phase correlation and a local short-range correction, evaluated once on HSE06's orbitals. That is for the whole cell of 96 sites at 500 eV, without the cores' correlation, at the one k-point (½, ½, 0).", "known_error": "It missed 5 measured barriers in oxides by 0.47 eV on average (at worst 1.16 too low). Other k-points moved its change by up to 0.05 eV in five hops in Si and Ge.", "barrier_eV": 0.54, "each_run_with_its_scf": ["31.8 minutes on 32 vCPUs, with 33 GiB", "33.6 minutes on 32 vCPUs, with 33 GiB"]}, {"method": "CCSD(T) embedded in RPA+", "program": "dft", "how": "The value in RPA+ on HSE06's orbitals, plus the change when coupled cluster with singles, doubles and perturbative triples replaces it for 56 electrons on and around 1 H, 5 O and 2 Ti, in the same cell and at the same k-point. It keeps about 8 to 11 virtual natural orbitals for each occupied one, with an MP2 correction for more. The rest of the crystal stays in RPA+.", "known_error": "It missed 5 measured barriers in oxides by 0.46 eV on average (at worst 1.13 too low). A larger region or more virtual orbitals moved it by up to 0.03 eV in five simple closed-shell hops.", "barrier_eV": 0.53, "each_run_with_its_scf_and_rpa": ["67.6 minutes on 32 vCPUs, with 34 GiB", "68.8 minutes on 32 vCPUs, with 34 GiB"]}], "warnings_in_those_runs": {"correlation_precision": "With these settings, the correlated method runs partly below double precision."}, "structures": {"about": "r²SCAN's places in the smaller cell, in Å, of the atoms near the change, at the minimum and then at the saddle, where like atoms are paired by nearness. The saddle needn't lie beside the minimum, so the arrows needn't show a single hop, and an atom's periodic image may be nearer to the guest than the place that is shown. A star marks CCSD(T)'s region.", "unit_cell_ang": [[3.778, 0.0, 0.0], [0.0, 3.778, 0.0], [0.0, 0.0, 9.583]], "supercell_ang": [[-7.556, -7.556, 0.0], [7.556, -7.556, 0.0], [0.0, 7.556, 9.583]], "atoms": ["H* 0.00 0.00 0.00 → -0.60 -0.05 1.27", "O* 0.97 0.00 0.11 → 1.30 0.00 0.20", "O* -0.60 -0.01 2.60 → -0.60 -0.01 2.25", "O* -0.60 1.95 -0.62 → -0.60 1.87 -0.59", "O* -0.60 -1.95 -0.62 → -0.60 -1.86 -0.59", "O* -2.38 0.00 0.20 → -2.49 0.00 0.20", "Ti* 1.31 0.00 2.28 → 1.45 0.00 2.18", "Ti* -2.48 0.00 2.18 → -2.64 0.00 2.18", "Ti 1.32 2.02 -0.23 → 1.31 1.90 -0.21", "Ti 1.32 -2.03 -0.23 → 1.31 -1.90 -0.21", "O 1.33 -1.87 1.74 → 1.36 -1.89 1.77", "O -2.50 -1.89 1.77 → -2.55 -1.89 1.77", "O -2.50 1.88 1.77 → -2.55 1.89 1.77", "O 1.33 1.87 1.74 → 1.36 1.89 1.78", "Ti -2.49 -1.90 -0.21 → -2.50 -1.90 -0.21", "O -0.57 0.00 -2.99 → -0.60 0.00 -2.98", "Ti -2.49 1.90 -0.21 → -2.50 1.90 -0.21", "O 1.30 1.94 -2.20 → 1.30 1.89 -2.19", "O 1.30 -1.94 -2.20 → 1.30 -1.90 -2.19", "Ti -0.61 1.90 -2.60 → -0.60 1.88 -2.58", "Ti -0.61 -1.90 -2.60 → -0.60 -1.89 -2.58"]}, "run_times": ["r²SCAN single point, in the DFT code, 2 runs (97 atoms): 10 to 13 s each on 16 vCPUs (AMD EPYC).", "HSE06 single point, in the DFT code, 2 runs (97 atoms): 62 to 80 s each on 16 vCPUs (AMD EPYC).", "RPA+ single point on r²SCAN's orbitals, in the DFT code, 2 runs (97 atoms): 1,421 to 2,153 s each on 32 vCPUs (AMD EPYC).", "RPA+ single point on HSE06's orbitals, in the DFT code, 2 runs (97 atoms): 1,912 to 2,020 s each on 32 vCPUs (AMD EPYC).", "CCSD(T) within RPA+ single point on HSE06's orbitals, in the DFT code, 2 runs (97 atoms): 4,058 to 4,130 s each on 32 vCPUs (AMD EPYC)."]}